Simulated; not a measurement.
{"formula": "V12AlSb3", "space_group": "Pmmm", "property": "relaxed structure and formation energy", "method": {"name": "r²SCAN", "program": "dft", "known_error": "On magnetic metals in our tests, it missed measured formation enthalpies by 0.08 eV per atom and volumes by 2% on average. Its competing phases and elements may have used any of our builds. Put on one zero, their energies agreed within 0.13 meV per atom in nine of ten, but about one magnetic run in fifty ended in another state."}, "notes": ["A learned potential took the relaxation's first steps, and DFT finished it. No distortion of lower symmetry was looked for, except any that an order of spins or orbitals brings, so the crystal may be unstable against one.", "The values with spin–orbit coupling rest on a further run, with no atom moved and the spins started along c. All the others leave it out.", "The hull is built from a list of measured and predicted phases of these elements, in the same method. Most of those were relaxed by a learned potential and then loosely by DFT, which in a few left the potential's cell as it was.", "In our tests the cohesive energies of 22 transition metals missed by 0.4 eV per atom on average, and a compound carries its elements' errors in proportion.", "The states at the Fermi level are averaged over about 0.1 eV.", "A label such as V1 counts that element's sites, in the structure's order.", "The formation energy is relative to bcc V, fcc Al and rhombohedral Sb.", "Our list of phases has no other structure of this formula, so none was compared."], "caution": "Some of these results are doubtful; see the notes after them.", "structure": {"cell": {"a": 4.89, "b": 4.894, "c": 9.712}, "sites": [["V", "2i", 0.2669, 0, 0], ["V", "2j", 0.2511, 0, 0.5], ["V", "2r", 0, 0.5, 0.1191], ["V", "2r", 0, 0.5, 0.3745], ["V", "4v", 0.5, 0.2542, 0.2441], ["Al", "1f", 0.5, 0.5, 0], ["Sb", "1h", 0.5, 0.5, 0.5], ["Sb", "2q", 0, 0, 0.2488]], "relaxed_in": "r²SCAN", "before_relaxation": {"source": "a guess, made by putting other elements into another crystal's structure, and relaxing or resizing it with learned potentials", "space_group": "Pmmm", "cell": {"a": 4.885, "b": 4.885, "c": 9.759}, "sites": [["V", "2i", 0.2628, 0, 0], ["V", "2j", 0.2493, 0, 0.5], ["V", "2r", 0, 0.5, 0.1194], ["V", "2r", 0, 0.5, 0.3743], ["V", "4v", 0.5, 0.2545, 0.2439], ["Al", "1f", 0.5, 0.5, 0], ["Sb", "1h", 0.5, 0.5, 0.5], ["Sb", "2q", 0, 0, 0.2488]]}}, "values": {"formation_energy_eV_per_atom": -0.247, "energy_above_hull_meV_per_atom": 31, "cohesive_energy_eV_per_atom": 4.45, "band_gap_eV": 0.0, "states_at_fermi_level_per_eV_per_atom": 0.88, "unenhanced_sommerfeld_coefficient_mJ_per_K2_per_mol_of_atoms": 2.07, "density_g_per_cm3": 7.17, "volume_Å3_per_atom": 14.52, "magnetic_order": "ferromagnetic", "kind_of_order_is_decided_in_this_method": false, "net_moment_μB_per_formula_unit": 0.95, "formation_energy_with_spin_orbit_eV_per_atom": -0.245, "band_gap_with_spin_orbit_eV": 0.0, "states_at_fermi_level_with_spin_orbit_per_eV_per_atom": 0.88, "dimensions_of_bonding": 3, "is_polar": false, "nearest_neighbours_Å": {"V–V": 2.28, "V–Al": 2.66, "V–Sb": 2.73}, "neighbours": {"V1": "10 V (1 at 2.28 and 9 at 2.61 to 3.00 Å), 2 Al at 2.70 Å and 2 Sb at 2.75 Å", "V2 and V4": "10 V (2 at 2.43 to 2.48 and 8 at 3.00 to 3.03 Å) and 4 Sb at 2.73 Å", "V3": "10 V (2 at 2.31 to 2.48 and 8 at 2.98 to 3.00 Å), 2 Al at 2.70 Å and 2 Sb at 2.75 Å", "V5": "10 V (2 at 2.41 to 2.49 and 8 at 2.91 to 3.03 Å), 1 Al at 2.66 Å and 3 Sb (2 at 2.74 and 1 at 2.76 Å)", "Al": "12 V (4 at 2.66 and 8 at 2.70 Å) [distorted icosahedron]", "Sb1 and Sb2": "12 V at 2.73 to 2.76 Å [icosahedron]"}, "lowest_mixture_of_other_formulas": [{"formula": "V3Sb", "space_group": "Pm-3n", "share_of_atoms": 0.75, "formation_energy_eV_per_atom": -0.278, "structure_is_from": "the Materials Project"}, {"formula": "V3Al", "space_group": "Fm-3m", "share_of_atoms": 0.25, "formation_energy_eV_per_atom": -0.278, "structure_is_from": "our own calculations"}], "energy_above_that_mixture_meV_per_atom": 31}, "notes_on_the_results": {"notes": ["The relaxed crystal is itself among the listed phases, one built by analogy with a form of V₁₂AlSn₃.", "The magnetic order is undecided, since the lowest states are too close to rank with confidence. DFT often gives a metal weak moments that the real one lacks, so this one's may not be real."]}, "run_times": {"relaxation_and_ground_state": ["The learned potential PET-OMat, first guess at the structure, which DFT may not use (16 atoms): 7 s on 4 vCPUs (Intel Xeon).", "r²SCAN single point, 2 runs (16 atoms): 14 s (144 k-points, light settings) and 23 s (48 k-points, spin-polarised) on 4 vCPUs (AMD EPYC).", "r²SCAN single point, 18 runs: from 10 s (16 atoms, 144 k-points, spin-polarised, light settings) to 76 s (32 atoms, 196 k-points, spin-polarised) on 16 vCPUs (AMD EPYC), summing to 6.7 min.", "r²SCAN relaxation (16 atoms, 180 k-points, spin-polarised, 6 steps): 35 s on 16 vCPUs (AMD EPYC).", "r²SCAN single point with band energies (16 atoms, 392 k-points, bands at 195 k-points, spin-polarised): 46 s on 16 vCPUs (AMD EPYC).", "r²SCAN single point with density of states (16 atoms, 72 k-points, 576-point k-mesh for the density of states, spin-polarised): 26 s on 16 vCPUs (AMD EPYC).", "r²SCAN+SOC single point with density of states (16 atoms, 72 k-points, 576-point k-mesh for the density of states): 74 s on 16 vCPUs (AMD EPYC).", "Together these used 2.6 vCPU-hours."]}}